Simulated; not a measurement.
{"series": "Ions by the loss of acac from MoOₙ(acac), in the gas", "what_changes": "the number of O ligands, n", "about": "These values are gathered from the members' own records, and the series may have further members that aren't given here. A pair of members is compared in the methods that have both. The methods disagree on it if two put it in opposite orders, each by more than any stated margin, and it's otherwise too close to tell if one is within that margin. Signs are counted likewise. A percentage is null where the mean size is within the margin. Agreement between methods doesn't show that they're right.", "quantities": [{"quantity": "the threshold at 0 K of dissociative attachment, with the electron on what is lost, in eV", "methods_and_checks": ["A threshold is the least energy that an electron has to bring for the parts at rest, with no barrier or resonance calculated, and a negative one means that the step gives out energy. Single points in PySCF, in a triple-zeta basis with diffuse functions (quadruple zeta for CCSD(T)), on ωB97X-D3(BJ) structures, with a shared spin–orbit shift and, unless the value is vertical, zero-point energy. A member may never have been made. Each ion has the lowest form that any start reached. Other isomers weren't searched for, and may lie lower. Thresholds of attachment aren't checked against measurements."], "members": [{"member": "e⁻ + Mo(acac) → Mo + acac⁻", "note": "The methods disagree on the spin of Mo(acac): the quartet is lower in PBE0-D3(BJ) and r²SCAN-D4, by up to 0.12 eV. The relaxed Mo(acac) is taken as the sextet in every method.", "ωB97M-V": 0.42, "PBE0-D3(BJ)": 0.33, "r²SCAN-D4": 0.35, "B2GP-PLYP-D3(BJ)": 0.49, "CCSD(T)": 0.39}, {"member": "e⁻ + MoO(acac) → MoO + acac⁻", "note": "The quartet of MoO(acac) lies too close to its doublet to be sure of its spin.", "ωB97M-V": 2.39, "PBE0-D3(BJ)": 2.3, "r²SCAN-D4": 2.32, "B2GP-PLYP-D3(BJ)": 2.53}, {"member": "e⁻ + MoO2(acac) → MoO2 + acac⁻", "ωB97M-V": 2.51, "PBE0-D3(BJ)": 2.48, "r²SCAN-D4": 2.45, "B2GP-PLYP-D3(BJ)": 2.57}], "agreement": {"margin": 0.05, "all methods": {"on_each_member's_sign": {"agree": 3, "disagree": 0}, "on_each_pair's_order": {"agree": 2, "disagree": 0, "too_close_to_tell": 1}}, "PBE0-D3(BJ) against ωB97M-V": {"on_each_member's_sign": {"agree": 3, "disagree": 0}, "on_each_pair's_order": {"agree": 3, "disagree": 0}, "mean_difference": -0.07, "mean_absolute_difference_as_percent_of_the_mean_size": 3.9, "mean_absolute_difference_in_changes_between_members_as_percent_of_their_mean_size": 2.9}, "r²SCAN-D4 against ωB97M-V": {"on_each_member's_sign": {"agree": 3, "disagree": 0}, "on_each_pair's_order": {"agree": 3, "disagree": 0}, "mean_difference": -0.0667, "mean_absolute_difference_as_percent_of_the_mean_size": 3.8, "mean_absolute_difference_in_changes_between_members_as_percent_of_their_mean_size": 0.5}, "B2GP-PLYP-D3(BJ) against ωB97M-V": {"on_each_member's_sign": {"agree": 3, "disagree": 0}, "on_each_pair's_order": {"agree": 2, "disagree": 0, "too_close_to_tell": 1}, "mean_difference": 0.09, "mean_absolute_difference_as_percent_of_the_mean_size": 5.1, "mean_absolute_difference_in_changes_between_members_as_percent_of_their_mean_size": 3.8}}}, {"quantity": "the threshold at 0 K of dissociative ionisation, in eV", "methods_and_checks": ["A threshold is the least energy that an electron has to bring for the parts at rest, with no barrier or resonance calculated, and a negative one means that the step gives out energy. Single points in PySCF, in a triple-zeta basis with diffuse functions (quadruple zeta for CCSD(T)), on ωB97X-D3(BJ) structures, with a shared spin–orbit shift and, unless the value is vertical, zero-point energy. A member may never have been made. Each ion has the lowest form that any start reached. Other isomers weren't searched for, and may lie lower. The check that follows covers only the members that are marked as within it. On 16 measured thresholds of dissociative ionisation (of halomethanes, three hydrides and three carbonyls), ωB97M-V is off by a mean of 0.25 eV (2.1%), which passes the limit of 3% that was set beforehand, as do its trends."], "members": [{"member": "e⁻ + Mo(acac) → Mo⁺ + acac + 2 e⁻", "note": "The methods disagree on the spin of Mo(acac): the quartet is lower in PBE0-D3(BJ) and r²SCAN-D4, by up to 0.12 eV. The relaxed Mo(acac) is taken as the sextet in every method.", "ωB97M-V": 10.05, "PBE0-D3(BJ)": 10.21, "r²SCAN-D4": 10.53, "B2GP-PLYP-D3(BJ)": 10.27, "CCSD(T)": 10.23}, {"member": "e⁻ + MoO(acac) → MoO⁺ + acac + 2 e⁻", "note": "The methods disagree on the spin of MoO⁺: the doublet is lower in ωB97M-V, by up to 0.10 eV. The relaxed MoO⁺ is taken as the quartet in every method. The quartet of MoO(acac) lies too close to its doublet to be sure of its spin.", "ωB97M-V": 12.64, "PBE0-D3(BJ)": 12.62, "r²SCAN-D4": 12.7, "B2GP-PLYP-D3(BJ)": 12.73}, {"member": "e⁻ + MoO2(acac) → MoO2⁺ + acac + 2 e⁻", "note": "In the reference determinant of B2GP-PLYP-D3(BJ), MoO2⁺ is a mixture of spins (⟨S²⟩ is 0.91, against 0.75 for a pure doublet), which makes B2GP-PLYP-D3(BJ) less sure.", "ωB97M-V": 13.85, "PBE0-D3(BJ)": 13.85, "r²SCAN-D4": 13.81, "B2GP-PLYP-D3(BJ)": 13.98}], "agreement": {"margin": 0.05, "all methods": {"on_each_member's_sign": {"agree": 3, "disagree": 0}, "on_each_pair's_order": {"agree": 3, "disagree": 0}}, "PBE0-D3(BJ) against ωB97M-V": {"on_each_member's_sign": {"agree": 3, "disagree": 0}, "on_each_pair's_order": {"agree": 3, "disagree": 0}, "mean_difference": 0.0467, "mean_absolute_difference_as_percent_of_the_mean_size": 0.5, "mean_absolute_difference_in_changes_between_members_as_percent_of_their_mean_size": 4.7}, "r²SCAN-D4 against ωB97M-V": {"on_each_member's_sign": {"agree": 3, "disagree": 0}, "on_each_pair's_order": {"agree": 3, "disagree": 0}, "mean_difference": 0.167, "mean_absolute_difference_as_percent_of_the_mean_size": 1.6, "mean_absolute_difference_in_changes_between_members_as_percent_of_their_mean_size": 13.7}, "B2GP-PLYP-D3(BJ) against ωB97M-V": {"on_each_member's_sign": {"agree": 3, "disagree": 0}, "on_each_pair's_order": {"agree": 3, "disagree": 0}, "mean_difference": 0.147, "mean_absolute_difference_as_percent_of_the_mean_size": 1.2, "mean_absolute_difference_in_changes_between_members_as_percent_of_their_mean_size": 3.4}}}, {"quantity": "the threshold at 0 K of dissociative attachment, with the electron on what remains, in eV", "methods_and_checks": ["A threshold is the least energy that an electron has to bring for the parts at rest, with no barrier or resonance calculated, and a negative one means that the step gives out energy. Single points in PySCF, in a triple-zeta basis with diffuse functions (quadruple zeta for CCSD(T)), on ωB97X-D3(BJ) structures, with a shared spin–orbit shift and, unless the value is vertical, zero-point energy. A member may never have been made. Each ion has the lowest form that any start reached. Other isomers weren't searched for, and may lie lower. Thresholds of attachment aren't checked against measurements."], "members": [{"member": "e⁻ + Mo(acac) → Mo⁻ + acac", "note": "The methods disagree on the spin of Mo(acac): the quartet is lower in PBE0-D3(BJ) and r²SCAN-D4, by up to 0.12 eV. The relaxed Mo(acac) is taken as the sextet in every method.", "ωB97M-V": 2.52, "PBE0-D3(BJ)": 2.67, "r²SCAN-D4": 2.73, "B2GP-PLYP-D3(BJ)": 2.73, "CCSD(T)": 2.44}, {"member": "e⁻ + MoO(acac) → MoO⁻ + acac", "note": "The methods disagree on the spin of MoO⁻: the sextet is lower in PBE0-D3(BJ) and r²SCAN-D4, by up to 0.23 eV. The relaxed MoO⁻ is taken as the quartet in every method. The quartet of MoO(acac) lies too close to its doublet to be sure of its spin.", "ωB97M-V": 3.92, "PBE0-D3(BJ)": 4.07, "r²SCAN-D4": 4.14, "B2GP-PLYP-D3(BJ)": 4.29}, {"member": "e⁻ + MoO2(acac) → MoO2⁻ + acac", "ωB97M-V": 3.13, "PBE0-D3(BJ)": 3.11, "r²SCAN-D4": 3.19, "B2GP-PLYP-D3(BJ)": 3.5}], "agreement": {"margin": 0.05, "all methods": {"on_each_member's_sign": {"agree": 3, "disagree": 0}, "on_each_pair's_order": {"agree": 3, "disagree": 0}}, "PBE0-D3(BJ) against ωB97M-V": {"on_each_member's_sign": {"agree": 3, "disagree": 0}, "on_each_pair's_order": {"agree": 3, "disagree": 0}, "mean_difference": 0.0933, "mean_absolute_difference_as_percent_of_the_mean_size": 3.3, "mean_absolute_difference_in_changes_between_members_as_percent_of_their_mean_size": 12.1}, "r²SCAN-D4 against ωB97M-V": {"on_each_member's_sign": {"agree": 3, "disagree": 0}, "on_each_pair's_order": {"agree": 3, "disagree": 0}, "mean_difference": 0.163, "mean_absolute_difference_as_percent_of_the_mean_size": 5.1, "mean_absolute_difference_in_changes_between_members_as_percent_of_their_mean_size": 11.4}, "B2GP-PLYP-D3(BJ) against ωB97M-V": {"on_each_member's_sign": {"agree": 3, "disagree": 0}, "on_each_pair's_order": {"agree": 3, "disagree": 0}, "mean_difference": 0.317, "mean_absolute_difference_as_percent_of_the_mean_size": 9.9, "mean_absolute_difference_in_changes_between_members_as_percent_of_their_mean_size": 11.4}}}]}